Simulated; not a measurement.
{"formula": "Tl3SbCl6", "space_group": "P2_1/c", "property": "Bader charges", "method": {"name": "r²SCAN+rVV10, with Bader's analysis of the density", "program": "our DFT code", "known_error": "In our tests on over 100 crystals, our DFT code's and VASP's mean charges of an element differed by 0.01 e in the median, and by about 0.3 e at most, in perchlorates, where our DFT code's match a calculation with all the electrons."}, "notes": ["A Bader charge is not an oxidation state: in a salt it's usually smaller, and in an alloy it also counts how the atoms share the space.", "Our own script averages the atoms' charges, and gives any maximum of the density on a bond between two like atoms of a non-metal or metalloid to those atoms.", "The values leave out spin–orbit coupling.", "The remaining notes are on the crystal's structure and ground state.", "Without spin–orbit coupling, the gap in r²SCAN+rVV10 of a halide of Tl or Pb is typically about 10% too narrow.", "With spin–orbit coupling a gap in r²SCAN+rVV10 is usually too narrow, so it needn't be nearer the real one than the gap without."], "caution": "The crystal's structure or ground state is in some doubt; see the notes after the results.", "structure": {"cell": {"a": 6.98, "b": 8.286, "c": 12.166, "beta": 120.19}, "sites": [["Tl", "2a", 0, 0, 0], ["Tl", "4e", 0.1978, 0.0919, 0.7486], ["Sb", "2d", 0.5, 0, 0.5], ["Cl", "4e", 0.1345, 0.1567, 0.455], ["Cl", "4e", 0.2869, 0.7196, 0.4276], ["Cl", "4e", 0.41, 0.0617, 0.2646]], "relaxed_in": "r²SCAN+rVV10", "starting_structure": "a calculated one from the Open Quantum Materials Database"}, "values": {"mean_charges_e": {"Tl": 0.76, "Sb": 1.7, "Cl": -0.66}, "mean_basin_volumes_Å3": {"Tl": 31.0, "Sb": 18.3, "Cl": 32.0}}, "ground_state": {"method": "r²SCAN+rVV10", "program": "our DFT code", "energy_above_hull_meV_per_atom": 27, "magnetic_order": "none"}, "notes_on_the_results": {"notes": ["The remaining notes are on the crystal's structure and ground state.", "Another structure of this formula, one built by analogy with a form of Tl₃BiCl₆, in space group P4_2/m, lies 23 meV per atom below the crystal."]}, "run_times": {"this_property": ["Our DFT code, r²SCAN+rVV10 single point with Bader charges (20 atoms, 72 k-points): 39 s on 16 vCPUs (Intel Xeon)."]}}